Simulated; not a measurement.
{"formula": "Al2SnO4", "space_group": "Ama2", "property": "spontaneous polarisation and its reversal", "method": {"name": "r²SCAN, by the Berry phase along a path from a relaxed non-polar structure, at 0 K", "program": "The DFT code, with our own scripts for that structure, the path, the branch and the barrier", "known_error": "In our tests on 22 ferroelectric phases, the polarisation at 0 K was typically 28% from the one measured at finite temperature and usually too high, by half or more in all five with barriers under 5 meV per atom. At worst it was 6.6 times the measured one in SrBi₂Ta₂O₉ and 3.5 times in Sn₂P₂S₆, or 1.9 and 2.3 times other published values, which we took up only after seeing those misses. No measurement tests the barrier or the field."}, "notes": ["The polarisation is the change from the reference, a non-polar structure halfway to the reversed crystal, on the one branch that the Berry phase follows over 7 points of a path from there to the crystal, which are interpolated and not relaxed. It is the charge that this route carries, and one that moves other atoms, or turns whole molecules, can give another size or the opposite sign.", "The reference was relaxed with its symmetry held, and is given with its own axes, origin and order of sites.", "The ideal field comes from the path's steepest slope of the energy against the polarisation, with the whole crystal turning over at once. Real crystals switch at far lower fields, by moving the walls between domains, if they don't break down first.", "Of three far references that were found, DFT was given only the two that a learned potential, PET-OMat, chose after relaxing each itself. No value here is the potential's.", "Where a cation has a lone pair, as Pb, Bi and Sn can, r²SCAN can greatly overstate the polar distortion, as it did in PbTiO₃ and Sn₂P₂S₆.", "The values leave out spin–orbit coupling.", "The remaining notes are on the crystal's structure and ground state.", "The gap in r²SCAN is typically 20 to 30% too narrow, by our tests."], "caution": "Some of these results are doubtful; see the notes after them.", "values": {"spontaneous_polarisation_μC_per_cm2": 98.4, "switching_barrier_upper_bound_meV_per_atom": 163, "polar_well_depth_upper_bound_meV_per_atom": 132, "ideal_switching_field_upper_bound_MV_per_cm": 67.6, "its_components_along_the_axes_μC_per_cm2": {"c": -98.4}, "quanta_between_branches_μC_per_cm2": {"c": 41.0}, "shifts_along_the_polarisation_Å": {"Al": 0.68, "Sn": 0.78, "O1": 0.21, "O2": -0.03, "O3": -0.09}, "reference_band_gap_eV": 3.76, "reference_energy_above_the_crystal_meV_per_atom": 132, "reference_structure": {"space_group": "Cmcm", "cell": {"a": 3.779, "b": 10.16, "c": 9.277}, "sites": [["Al", "8f", 0, 0.1642, 0.0538], ["Sn", "4c", 0, 0.52, 0.25], ["O", "4a", 0, 0, 0], ["O", "4c", 0, 0.141, 0.25], ["O", "8f", 0, 0.3099, 0.56]]}}, "structure": {"cell": {"a": 8.311, "b": 9.404, "c": 5.036}, "sites": [["Al", "8c", 0.0533, 0.1704, 0], ["Sn", "4b", 0.25, 0.051, 0.4803], ["O", "4a", 0, 0, 0.0947], ["O", "4b", 0.25, 0.1839, 0.1405], ["O", "8c", 0.0666, 0.1977, 0.6534]], "relaxed_in": "r²SCAN", "starting_structure": "a calculated one, made by putting other elements into a structure from the Materials Project or the Crystallography Open Database and relaxing it with the learned potential PET-OMat"}, "ground_state": {"method": "r²SCAN", "program": "dft", "energy_above_hull_meV_per_atom": 82, "magnetic_order": "none"}, "notes_on_the_results": {"notes": ["The shifts of the crystal's sites run from the reference to the crystal, and are measured from the mean of the O atoms. The largest shift in any direction is 0.83 Å, of Sn.", "The path has a hump, 59% of the way from the crystal to the reference. It may be far smaller or absent on a better path, and another route could be easier. Without the hump, the barrier would be the reference's own height.", "The path has a gap at every point that was calculated.", "Another reference, in space group C2/c, lies 177 meV per atom above the crystal. Its unrelaxed path's barrier is 301 meV per atom. By that route the polarisation would be 24.6 μC/cm² along +c, since other atoms end in other places, and so more or less charge is carried across the crystal.", "The search went on to far references, which take a large shear, or a shift of over 1.2 Å for some atom or 0.56 Å as a root mean square. Their paths' values are printed only for comparison, since a real crystal may well not switch by so long a route.", "A far one, in space group P2/m, lies 702 meV per atom above the crystal. Its unrelaxed path's barrier is 702 meV per atom, and it carries 65.6 μC/cm².", "A far one, in space group Cccm, lies 659 meV per atom above the crystal. It gives no polarisation, since it has no gap, or one under 0.15 eV, in r²SCAN (whose gaps are usually too narrow)."]}, "run_times": {"this_property": ["r²SCAN relaxation, 5 runs (14 atoms): from 11 s (72 k-points, 2 steps) to 27 s (48 k-points, 11 steps) on 4 vCPUs (AMD EPYC), summing to 96 s.", "r²SCAN relaxation, 4 runs (14 atoms): from 8 s (180 k-points, 6 steps) to 12 s (224 k-points, 2 steps) on 16 vCPUs (AMD EPYC), summing to 38 s.", "r²SCAN single point, 2 runs (14 atoms): 17 s (240 k-points) and 18 s (180 k-points) on 4 vCPUs (AMD EPYC).", "r²SCAN single point with band energies, 3 runs (14 atoms): from 7 s (72 k-points, bands at 83 k-points) to 13 s (126 k-points, bands at 233 k-points) on 16 vCPUs (AMD EPYC), summing to 27 s.", "r²SCAN single point with band energies, 5 runs (14 atoms): from 10 s (72 k-points, bands at 18 k-points) to 13 s (126 k-points, bands at 30 k-points) on 4 vCPUs (AMD EPYC), summing to 55 s.", "r²SCAN single point with Berry-phase polarisation, 14 runs (14 atoms): from 27 s (75 k-points) to 44 s (147 k-points) on 4 vCPUs (AMD EPYC), summing to 8.6 min.", "r²SCAN single point with Berry-phase polarisation, 11 runs (14 atoms, 405 k-points): 30 to 40 s each on 16 vCPUs (AMD EPYC), summing to 6.0 min.", "The learned potential PET-OMat, screening of polarisation-switching paths (14 atoms, 3 paths): 19 s on 4 vCPUs (Intel Xeon).", "Together these used 2.7 vCPU-hours."]}}